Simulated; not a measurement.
{"formula": "LiRa3IrO6", "space_group": "C2/c", "property": "refractive index and optical absorption", "method": {"name": "r²SCAN by independent particles, moved to HSE06's gap, without excitons, local fields, phonons or spin–orbit coupling", "program": "The DFT code (and the DFT code for the ground state's spin–orbit coupling)", "known_error": "We have no test on magnets, and in our tests on 54 other crystals with direct gaps over 1.2 eV, it missed the refractive index measured below the gap by 3% on average."}, "notes": ["Spin–orbit coupling, which is left out, may change the gap and this spectrum.", "The onsets share the error of HSE06's gap. In our one test on a magnet of a 4d or 5d metal HSE06's gap was about 2 eV wider than the measured one, and in 44 magnetic insulators of 3d metals it missed by 0.7 eV on average.", "Coordinates of k are in the reciprocal axes of the conventional cell.", "The remaining notes are on the crystal's structure and ground state.", "Nearly all the compounds of Ra from which the hull is built are copies of like elements' compounds, so a missing competing phase is likelier than usual.", "With spin–orbit coupling a gap in r²SCAN is usually too narrow, so it needn't be nearer the real one than the gap without.", "The magnetic orders were compared without spin–orbit coupling, which is strong on Ir, and can change which is lowest.", "r²SCAN can choose the wrong magnetic order, or give one to a crystal that really has none."], "caution": "Some of these results are doubtful; see the notes after them.", "values": {"refractive_index_at_long_wavelengths": 2.24, "electronic_permittivity": 5.0, "refractive_index_at_589_nm": 2.53, "refractive_index_at_589_nm_by_polarisation": {"nearly perpendicular to the ac plane": 2.26, "at 27° from c": 2.2, "at 32° from a": 3.13}, "birefringence_at_long_wavelengths": 0.146, "birefringence_at_589_nm": 0.929, "abbe_number": null, "onset_of_direct_absorption_at_1_per_μm_eV": 1.66, "onset_above_band_gap_eV": 0.08, "onset_of_direct_absorption_at_10_per_μm_eV": 2.05, "direct_absorption_at_589_nm_per_μm": 19, "efficiency_of_an_ideal_solar_cell_0.5_μm_thick_by_direct_absorption_percent": 20.5}, "structure": {"cell": {"a": 10.001, "b": 10.431, "c": 7.041, "beta": 95.24}, "sites": [["Li", "4e", 0, 0.7378, 0.25], ["Ra", "4e", 0, 0.395, 0.25], ["Ra", "8f", 0.1752, 0.0701, 0.3933], ["Ir", "4c", 0.25, 0.25, 0], ["O", "8f", 0.0708, 0.1644, 0.0328], ["O", "8f", 0.139, 0.4032, 0.904], ["O", "8f", 0.2342, 0.1867, 0.7403]], "relaxed_in": "r²SCAN", "starting_structure": "a guess, made by putting other elements into another crystal's structure, with its cell estimated from like compounds, by learned potentials and a fit to DFT's volumes"}, "ground_state": {"method": "r²SCAN", "program": "The DFT code, and the DFT code for spin–orbit coupling, in r²SCAN's locally collinear form", "energy_above_hull_meV_per_atom": 0, "magnetic_order": "antiferromagnetic", "kind_of_order_is_decided_in_this_method": false}, "notes_on_the_results": {"notes": ["Every transition is moved up by 1.19 eV, which makes the least direct gap 1.64 eV, as in HSE06. The band gap in HSE06 is 1.58 eV, and without phonons nothing is absorbed between the two.", "The transition across r²SCAN's least direct gap, at a point near k = (0.24, 0.36, 0.05), is forbidden or nearly so: its Kane energy 2|p|²/m is under 0.01 eV. No transition at that point up to 3.0 eV higher has a mean Kane energy of 1 eV.", "The polarisations' onsets lie close together: their spread, from where one reaches 1 per μm to where all do, is 0.03 eV.", "Up to 9 eV, the mean ε₂, smoothed by 0.1 eV, has 6 peaks, of which the lowest in energy and the most prominent are 2.5 at 2.1 eV, 3.1 at 4.0 eV, 4.3 at 7.2 eV and 5.9 at 8.4 eV.", "Light of 589 nm lies above the direct gap, so the index there is the real part of a complex one, which we haven't tested and which can change fast with the wavelength. The mean index doesn't rise from 656 nm to 486, where it is 2.38 and 1.75, so it has no Abbe number.", "The mean indices, the absorption, its onsets and the efficiency are from n and k averaged over the three principal polarisations, whose permittivities are the eigenvalues of the complex tensor. The electronic permittivity is the mean of those eigenvalues in the static limit, and so needn't be the mean index squared. At 589 nm the three polarisations have indices of 2.20, 2.26 and 3.13, and coefficients 4πk/λ of 6.4, 13 and 37 per μm. Where the polarisations differ much, a real film or powder can be far from their mean, depending on its grains' size and orientation.", "Sunlight (AM1.5G) offers 26.2 mA/cm² above the band gap of 1.58 eV, of which a film 500 nm thick on a mirror, with no reflection at its front, absorbs 17.6 by direct transitions. With only the radiative loss of a perfect absorber with that gap, a film's efficiency would be 20.5%. That is as uncertain as the absorption near the edge.", "The shift exceeds the gap that it corrects, so the strength of the absorption near the edge is uncertain. Where that absorption is strong, the index is uncertain too, even at long wavelengths. In a magnet one shift for all transitions is crude, and those within an ion's own shell, which colour many such crystals, are missing. If p, d or f levels of Ir form a band edge, spin–orbit coupling mixes them, which can brighten a weak or forbidden transition, though not one that parity forbids.", "HSE06 can hold up moments and open a false gap in a compound of a 4d or 5d metal that is really a metal, as many ruthenates and molybdates are.", "The remaining notes are on the crystal's structure and ground state.", "The crystal's relaxation began in space group R-3c with 22 atoms in the primitive cell, and didn't keep that symmetry.", "The magnetic order is undecided, since the lowest states are too close to rank with confidence.", "The gap depends on the order: in r²SCAN and on the same k-points, another state, with a net moment of 2.0 μB per formula unit, has a gap that is 0.28 eV narrower.", "Against the structure on which the magnetic orders were first compared, the lowest one's relaxation strains the crystal by up to 1.8% and shifts atoms by up to 0.13 Å.", "Without a U, the gap in r²SCAN of a compound with moments on an open d shell can be several times too narrow.", "By the formula's charges, its Ir has four 5d electrons, and in an octahedron spin–orbit coupling usually leaves such an ion with no moment (J = 0). So the real crystal may well have no moments on Ir, and no order of them. In our tests K₂OsBr₆ and Ba₂YIrO₆ kept their moments even with the coupling, though both are really non-magnetic (Warzanowski et al., doi:10.1103/PhysRevB.108.125120, 2023; and Hammerath et al., arXiv:1707.06027, 2017).", "The two runs' gaps are 0.28 eV with the coupling and 0.41 eV without it. The gap with the coupling is given as it stands, so its difference from the ground state's own gap includes the change of PAW data. With the coupling, single spins ended up to 70° from their starting order and axis, so its changes include that.", "With spin–orbit coupling, Ir's spin density can point many ways within each atom, and r²SCAN has no unique form for that. The run with it takes the locally collinear form, which follows the spin's direction at each point. The gap and Ir's spin can depend strongly on that choice, and on the code. The projected form, which is the DFT code's default and takes only the spin along one axis, tends to give narrower gaps, and the multicollinear form wider ones. None is known to be the most accurate."]}, "run_times": {"this_property": ["HSE06 single point with band energies (22 atoms, 12 k-points, bands at 4 k-points, spin-polarised): 68 s on 32 vCPUs (Intel Xeon).", "r²SCAN single point with independent-particle optics, 2 runs (22 atoms, 120 k-points, spin-polarised): 2.8 min (1 k-point for the optics, 67 empty bands) and 68 min (115 empty bands, k·p interpolation between the k-points) on 16 vCPUs (Intel Xeon).", "Together these used 19 vCPU-hours."]}}